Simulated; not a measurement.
{"formula": "RbAcF4", "space_group": "P4/mmm", "property": "orbital make-up of the electronic states", "method": {"name": "r²SCAN, with Löwdin's projections of the states", "program": "our DFT code", "known_error": "In our tests on 61 crystals, our DFT code and VASP agreed within 0.05 eV on a centre and 1 point on a share nine times in ten, but another choice of orbitals often changes a share by 10 to 60% of itself, and typically moves a centre by 0.1 eV, or by 0.3 for an early metal's d and 0.7 for a metal's p."}, "notes": ["Our DFT code projects the states on free atoms' orbitals, made orthogonal by Löwdin's method, and our own script averages over energy, so counts and shares are approximate.", "A shell's centre is the mean energy of the middle 80% of its filled states, over all its element's atoms, and its marks are the means around their 10% and 90% points. Its count includes its share of the bonds, so a formally empty shell has one too.", "What a shell has below the lowest energy that is counted, as in the 2s bands of N, O and F, is left out, so its count can be short.", "Energies are from the valence-band top, and states are counted down to −12 eV, or −17 for Rb 4p. A shell may have gaps between its marks, so its centre is a mean and needn't be a level. Weight in a distant band can pull a mark far out, and the centre too.", "The shares of the highest filled and the lowest empty state are means over any states that are degenerate with them. Those within 0.3 eV can differ, since a flatter band nearby can outweigh that state.", "The d shell of Ac is wide enough to take in part of the neighbours' states, so its weight in the filled states can be too high.", "The f shell of Ac is empty in the free atom, so its count is mixed in from other states, and its weight in the filled states depends much on the projection.", "These states are calculated without spin–orbit coupling, which would split Rb 4p.", "The remaining notes are on the crystal's structure and ground state.", "The gap of a halide in r²SCAN is typically 25 to 35% too narrow, by our tests."], "caution": "Some of these results are doubtful; see the notes after them.", "structure": {"cell": {"a": 4.24, "c": 6.531}, "sites": [["Rb", "1a", 0, 0, 0], ["Ac", "1d", 0.5, 0.5, 0.5], ["F", "4i", 0, 0.5, 0.2899]], "relaxed_in": "r²SCAN", "starting_structure": "a calculated one from the Alexandria database"}, "values": {"filled_shells": {"Rb 4p": {"electrons_per_atom": 6.0, "centre_eV": -6.44, "lower_mark_eV": -6.6, "upper_mark_eV": -6.1}, "Ac 6d": {"electrons_per_atom": 0.8, "centre_eV": -1.52, "lower_mark_eV": -2.5, "upper_mark_eV": -0.8}, "Ac 5f": {"electrons_per_atom": 0.4, "centre_eV": -0.91, "lower_mark_eV": -3.0, "upper_mark_eV": -0.3}, "F 2p": {"electrons_per_atom": 5.6, "centre_eV": -0.84, "lower_mark_eV": -1.7, "upper_mark_eV": -0.3}}, "shares_within_0.3_eV_of_the_valence_band_top_percent": {"F 2p": 95, "Ac 5f": 1, "the rest": 4}, "shares_within_0.3_eV_of_the_conduction_band_bottom_percent": {"Ac 6d": 6, "F 2p": 2, "the rest": 92}, "shares_of_the_highest_filled_state_percent": {"F 2p": 100}, "shares_of_the_lowest_empty_state_percent": {"Ac 6d": 5, "F 2p": 1, "the rest": 95}}, "ground_state": {"method": "r²SCAN", "program": "our DFT code", "energy_above_hull_meV_per_atom": 21, "magnetic_order": "none"}, "notes_on_the_results": {"notes": ["The highest energy at which Rb 4p holds most of the states is −6.26 eV, and the next band begins 4.25 eV above that.", "The rest of the states lies in shells that aren't named, such as most elements' outer s, or in no orbital, as between the atoms. At the conduction-band bottom it is so large that the named shells are a poor description. Most metals' empty p shells aren't projected on, so their neighbours' counts and shares take in part of that weight.", "The remaining notes are on the crystal's structure and ground state.", "The crystal lies 21 meV per atom above another structure of this formula, one built by analogy with a form of RbLaF₄, in space group Pnma."]}, "run_times": {"this_property": ["Our DFT code, r²SCAN single point with density of states (6 atoms, 144 k-points, 1,521-point k-mesh for the density of states): 38 s on 4 vCPUs (Intel Xeon)."]}}